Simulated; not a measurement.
{"formula": "LiLa2InS5", "space_group": "Cmc2_1", "property": "relaxed structure and formation energy", "method": {"name": "r²SCAN", "program": "dft", "known_error": "On compounds other than oxides and halides in our tests, it missed measured formation enthalpies by 0.06 eV per atom and volumes by 1.6% on average. Its competing phases and elements may have used any of our builds. Put on one zero, their energies agreed within 0.13 meV per atom in nine of ten, but about one magnetic run in fifty ended in another state."}, "notes": ["A learned potential took the relaxation's first steps, and DFT finished it. No distortion of lower symmetry was looked for, except any that an order of spins or orbitals brings, so the crystal may be unstable against one.", "The hull is built from a list of measured and predicted phases of these elements, in the same method. Most of those were relaxed by a learned potential and then loosely by DFT, which in a few left the potential's cell as it was.", "A label such as La1 counts that element's sites, in the structure's order.", "The formation energy is relative to bcc Li, double hcp La, tetragonal In and orthorhombic S₈.", "Our list of phases has no other structure of this formula, so none was compared.", "The gap in r²SCAN is typically 20 to 30% too narrow, by our tests."], "values": {"formation_energy_eV_per_atom": -1.871, "energy_above_hull_meV_per_atom": 31, "cohesive_energy_eV_per_atom": 4.83, "band_gap_eV": 1.9, "gap_is_direct": false, "least_direct_gap_eV": 2.01, "density_g_per_cm3": 4.63, "volume_Å3_per_atom": 22.3, "magnetic_order": "none", "dimensions_of_bonding": 3, "is_polar": true, "nearest_neighbours_Å": {"Li–S": 2.33, "In–S": 2.45, "La–S": 2.94}, "neighbours": {"Li": "5 S (1 at 2.33, 2 at 2.64 and 2 at 2.85 Å) [LiS₅ square pyramid; 1 more S at 3.38 Å]", "La1 and La2": "8 S at 2.94 to 3.12 Å", "In": "5 S at 2.45 to 2.81 Å [distorted InS₅ trigonal bipyramid]", "S1": "2 In at 2.45 Å (112° apart) and 2 La at 3.05 and 3.09 Å", "S2 and S3": "1 In at 2.51 to 2.81 Å, 2 Li at 2.64 to 2.85 Å and 3 La at 2.96 to 3.12 Å", "S4": "1 Li at 2.33 Å and 4 La (2 at 2.94 and 2 at 3.03 Å)", "S5": "1 In at 2.55 Å and 4 La (2 at 3.05 and 2 at 3.09 Å)"}, "shortest_distances_of_other_pairs_Å": {"Li–In": 3.21, "Li–La": 3.78}, "lowest_mixture_of_other_formulas": [{"formula": "La2S3", "space_group": "Pnma", "share_of_atoms": 0.556, "formation_energy_eV_per_atom": -2.517, "structure_is_from": "the Materials Project"}, {"formula": "LiInS2", "space_group": "Pna2_1", "share_of_atoms": 0.444, "formation_energy_eV_per_atom": -1.134, "structure_is_from": "the Materials Project"}], "energy_above_that_mixture_meV_per_atom": 31}, "structure": {"cell": {"a": 4.061, "b": 17.228, "c": 11.473}, "sites": [["Li", "4a", 0, 0.2258, 0], ["La", "4a", 0, 0.122, 0.2906], ["La", "4a", 0, 0.1267, 0.6699], ["In", "4a", 0, 0.4164, 0.4634], ["S", "4a", 0, 0.0333, 0.0568], ["S", "4a", 0, 0.3009, 0.3306], ["S", "4a", 0, 0.3037, 0.6399], ["S", "4a", 0, 0.3605, 0.9851], ["S", "4a", 0, 0.4908, 0.2711]], "relaxed_in": "r²SCAN", "before_relaxation": {"source": "a calculated one from the Alexandria database", "space_group": "Cmc2_1", "cell": {"a": 4.057, "b": 17.229, "c": 11.532}, "sites": [["Li", "4a", 0, 0.2246, 0], ["La", "4a", 0, 0.1244, 0.2888], ["La", "4a", 0, 0.1269, 0.6676], ["In", "4a", 0, 0.419, 0.4594], ["S", "4a", 0, 0.0345, 0.0596], ["S", "4a", 0, 0.302, 0.3283], ["S", "4a", 0, 0.3021, 0.6397], ["S", "4a", 0, 0.3609, 0.9831], ["S", "4a", 0, 0.4923, 0.2674]]}}, "notes_on_the_results": {"notes": ["Through its 5 S, Li shares edges with 2 Li, 6 La and 2 In, and corners with 4 La. Through its 8 S, each La shares faces with 3 La, edges with 3 Li, 3 La and 2 In, and corners with 2 Li, 4 La and 3 In. Through its 5 S, In shares edges with 2 Li and 4 La, and corners with 6 La and 2 In (In–S–In 112°).", "No moments survive from a start with parallel spins.", "The band gap is indirect, from Γ to the zone-boundary point k = (0, 1, 0). The least direct gap lies at Γ. Here k is in the reciprocal axes of the conventional cell."]}, "run_times": {"relaxation_and_ground_state": ["The learned potential PET-MAD, first guess at the structure, which DFT may not use (18 atoms): 8 s on 4 vCPUs (AMD EPYC).", "r²SCAN single point, 2 runs (18 atoms): 46 s (120 k-points) and 48 s (24 k-points, spin-polarised) on 4 vCPUs (Intel Xeon).", "r²SCAN relaxation (18 atoms, 24 k-points, 7 steps): 68 s on 4 vCPUs (Intel Xeon).", "r²SCAN single point with band energies (18 atoms, 24 k-points, bands at 51 k-points): 21 s on 16 vCPUs (Intel Xeon).", "r²SCAN single point with band energies (18 atoms, 24 k-points, bands at 10 k-points): 23 s on 4 vCPUs (Intel Xeon).", "Together these used 18 vCPU-minutes."]}}